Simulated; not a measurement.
{"formula": "MnRh2Zn", "space_group": "P4/mmm", "property": "relaxed structure and formation energy", "method": {"name": "r²SCAN", "program": "dft", "known_error": "On magnetic metals in our tests, it missed measured formation enthalpies by 0.08 eV per atom and volumes by 2% on average. Its competing phases and elements may have used any of our builds. Put on one zero, their energies agreed within 0.13 meV per atom in nine of ten, but about one magnetic run in fifty ended in another state."}, "notes": ["A learned potential took the relaxation's first steps, and DFT finished it. No distortion of lower symmetry was looked for, except any that an order of spins or orbitals brings, so the crystal may be unstable against one.", "The hull is built from a list of measured and predicted phases of these elements, in the same method. Most of those were relaxed by a learned potential and then loosely by DFT, which in a few left the potential's cell as it was.", "In our tests the cohesive energies of 22 transition metals missed by 0.4 eV per atom on average, and a compound carries its elements' errors in proportion.", "The states at the Fermi level are averaged over about 0.1 eV.", "The formation energy is relative to antiferromagnetic δ-Mn (lower in r²SCAN than its usual form), fcc Rh and hcp Zn.", "r²SCAN can give a metal moments that are too large, or that the real one lacks, and can choose the wrong order."], "structure": {"cell": {"a": 4.229, "c": 3.03}, "sites": [["Mn", "1a", 0, 0, 0], ["Rh", "2e", 0, 0.5, 0.5], ["Zn", "1c", 0.5, 0.5, 0]], "relaxed_in": "r²SCAN", "before_relaxation": {"source": "a calculated one from the Open Quantum Materials Database", "space_group": "P4/mmm", "cell": {"a": 4.188, "c": 3.128}, "sites": [["Mn", "1a", 0, 0, 0], ["Rh", "2e", 0, 0.5, 0.5], ["Zn", "1c", 0.5, 0.5, 0]]}}, "values": {"formation_energy_eV_per_atom": -0.447, "energy_above_hull_meV_per_atom": 15, "cohesive_energy_eV_per_atom": 4.34, "band_gap_eV": 0.0, "states_at_fermi_level_per_eV_per_atom": 0.57, "unenhanced_sommerfeld_coefficient_mJ_per_K2_per_mol_of_atoms": 1.33, "density_g_per_cm3": 9.99, "volume_Å3_per_atom": 13.55, "magnetic_order": "antiferromagnetic", "kind_of_order_is_decided_in_this_method": true, "net_moment_μB_per_formula_unit": 0.0, "dimensions_of_bonding": 3, "is_polar": false, "nearest_neighbours_Å": {"Mn–Rh": 2.6, "Rh–Zn": 2.6}, "neighbours": {"Mn": "8 Rh at 2.60 Å, 4 Zn at 2.99 Å and 2 Mn at 3.03 Å", "Rh": "4 Mn at 2.60 Å, 4 Zn at 2.60 Å and 6 Rh (4 at 2.99 and 2 at 3.03 Å)", "Zn": "8 Rh at 2.60 Å, 4 Mn at 2.99 Å and 2 Zn at 3.03 Å"}, "lowest_mixture_of_other_formulas": [{"formula": "MnRh6Zn5", "space_group": "Cmmm", "share_of_atoms": 0.6, "formation_energy_eV_per_atom": -0.447, "structure_is_from": "Alexandria"}, {"formula": "MnRh", "space_group": "Pm-3m", "share_of_atoms": 0.4, "formation_energy_eV_per_atom": -0.42, "structure_is_from": "the Materials Project"}], "energy_above_that_mixture_meV_per_atom": -10}, "notes_on_the_results": {"notes": ["The crystal lies 15 meV per atom above another structure of this formula, one from the Materials Project in space group Fm-3m. That structure has a formation energy of −0.461 eV per atom and 13.5 Å³ per atom, and is listed with 4 atoms in its primitive cell. On its own mesh of k-points, that structure's gap is zero in r²SCAN."]}, "run_times": {"relaxation_and_ground_state": ["The learned potential PET-OMat, first guess at the structure, which DFT may not use (4 atoms): 12 s on 4 vCPUs (AMD EPYC).", "r²SCAN single point, 10 runs (spin-polarised): from 4 s (4 atoms, 588 k-points, light settings) to 14 s (16 atoms, 144 k-points, light settings) on 4 vCPUs (AMD EPYC), summing to 86 s.", "r²SCAN single point, 3 runs (spin-polarised): from 11 s (16 atoms, 144 k-points, light settings) to 47 s (16 atoms, 1,024 k-points) on 16 vCPUs (AMD EPYC), summing to 83 s.", "r²SCAN relaxation (4 atoms, 686 k-points, spin-polarised, 4 steps): 12 s on 4 vCPUs (AMD EPYC).", "r²SCAN relaxation, 4 runs (spin-polarised): from 10 s (8 atoms, 384 k-points, 5 steps) to 24 s (16 atoms, 180 k-points, 5 steps) on 16 vCPUs (AMD EPYC), summing to 61 s.", "r²SCAN single point with band energies (16 atoms, 1,024 k-points, bands at 168 k-points, spin-polarised): 59 s on 16 vCPUs (AMD EPYC).", "Together these used 61 vCPU-minutes."]}}